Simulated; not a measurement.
{"formula": "Cu2ZnSnTe2Se2", "space_group": "C2", "property": "dielectric response", "method": {"name": "r²SCAN perturbation theory for the field, and r²SCAN+rVV10 finite displacements for the vibrations, at 0 K", "program": "dft", "known_error": "In our tests against measurements, in r²SCAN, electronic permittivities were typically 5% off (81 crystals)."}, "notes": ["The remaining notes are on the crystal's structure and ground state.", "r²SCAN+rVV10 puts Cu's and Ag's filled d levels too high, so such a compound's gap is typically 0.6 to 1.1 eV too narrow, and can close."], "caution": "Some of these results are doubtful; see the notes after them.", "structure": {"cell": {"a": 13.128, "b": 5.882, "c": 5.869, "beta": 116.36}, "sites": [["Cu", "4c", 0.25, 0, 0.2766], ["Zn", "2a", 0, 0.5186, 0], ["Sn", "2b", 0, 0.9775, 0.5], ["Te", "4c", 0.1383, 0.2591, 0.8968], ["Se", "4c", 0.1333, 0.7389, 0.3715]], "relaxed_in": "r²SCAN+rVV10", "starting_structure": "a calculated one from the Open Quantum Materials Database"}, "values": {"static_permittivity": null, "electronic_permittivity": null, "ionic_permittivity": null, "refractive_index": null, "principal_refractive_indices": null, "birefringence": null, "reflectance_below_the_gap": null, "electronic_polarisability_Å3_per_formula_unit": null, "static_permittivity_tensor": null, "electronic_permittivity_tensor": null, "born_charges_e": null, "infrared_active_frequencies_cm-1": null, "permittivity_that_each_adds": null, "other_optical_frequencies_cm-1": null, "highest_polar_longitudinal_frequency_cm-1": null}, "ground_state": {"method": "r²SCAN+rVV10", "program": "dft", "energy_above_hull_meV_per_atom": 36, "magnetic_order": "none"}, "notes_on_the_results": {"notes": ["The numbers that follow are only as calculated, and are too unsure to count as results. In r²SCAN+rVV10 the gap is only 0.07 eV, under our limit of 0.1 eV, below which the response to a field may not be converged.", "Electronic permittivity ε∞, with the ions held: 15.13 along b, and from 14.39 to 18.94 in the plane of a and c, with a mean of 16.15. Well below the gap and above the vibrations, the mean gives a refractive index of 4.019, and the birefringence is 0.558. The least direct gap is only 0.07 eV in r²SCAN, whose gaps are usually too narrow, so the electronic permittivity and the figures that follow from it may be too large. In our tests r²SCAN's ε∞ was 7% above measurement in GaAs, but 29% in Cu₂O, whose band edge has d states.", "Born charges in e, as means over directions: Cu +0.94 (principal values +0.68, +1.04 and +1.10), Zn +2.24, Sn +2.83, Te −1.41 (principal values −2.35, −1.21 and −0.68), Se −2.06 (principal values −2.99, −1.92 and −1.27).", "Static permittivity, with the ions free and the cell held: 17.9 along b, and from 16.6 to 21.1 in the plane of a and c, with a mean of 18.5. Of the 2.38 that the ions add to the mean permittivity, 0.58 comes from the vibration at 176 cm⁻¹ (kinetic energy 33% Zn, 31% Te, 16% Cu and 13% Se), 0.50 from that at 187 cm⁻¹ (61% Se and 24% Zn) and 0.30 from that at 217 cm⁻¹ (53% Se and 42% Sn). The lowest vibration that adds 0.1 or more is at 170 cm⁻¹ (51% Cu and 47% Te), and adds 0.10. The polar vibrations' mean frequency, weighted by what each adds and taken over inverse squares, is 180 cm⁻¹. That leaves out those under 78 cm⁻¹, which together add only 0.09.", "Optical vibrations at Γ, without the longitudinal shift, run from 53 to 217 cm⁻¹, and number 21. The lowest optical vibration's kinetic energy is 31% Te, 27% Cu, 16% Sn, 15% Se and 11% Zn, and the highest one's 53% Se and 42% Sn. With the field that a long polar wave brings, the highest frequency in any direction is 223 cm⁻¹, and that vibration's kinetic energy is 45% Se, 37% Sn and 14% Zn.", "Spin–orbit coupling closes the gap in r²SCAN+rVV10, so these values, which leave it out, may be far off."]}, "run_times": {"this_property": ["r²SCAN+rVV10 finite-difference Γ-point phonons with their ground state (8 atoms, 200 k-points): 3.6 min on 16 vCPUs (AMD EPYC).", "r²SCAN DFPT permittivity and Born charges with their ground state (8 atoms, 200 k-points, 9×9×9 k-mesh for the density and further k-points of its own for the field's response): 2.7 min on 16 vCPUs (AMD EPYC).", "Together these used 1.7 vCPU-hours."]}}